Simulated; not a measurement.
{"formula": "Ag2Te2Se", "space_group": "C2/m", "property": "band gap", "method": {"name": "HSE06, without phonons or spin–orbit coupling, but for the values that name the coupling", "program": "dft", "known_error": "In our tests HSE06 closed several narrow gaps, of up to 0.3 eV, and an optical one of 0.75 eV. A zero can also be false where the real crystal has a lower symmetry."}, "notes": ["The calculation keeps the crystal's symmetry, so it could miss a gap that needs orbitals or charges to order, or atoms to pair."], "structure": {"cell": {"a": 7.194, "b": 4.113, "c": 9.061, "beta": 105.55}, "sites": [["Ag", "4i", 0.2768, 0, 0.8349], ["Te", "4i", 0.452, 0, 0.3467], ["Se", "2a", 0, 0, 0]], "relaxed_in": "r²SCAN+rVV10", "starting_structure": "a calculated one from the Alexandria database"}, "values": {"band_gap_eV": 0.0, "band_gap_with_spin_orbit_eV": 0.0}, "ground_state": {"method": "r²SCAN+rVV10", "program": "dft", "energy_above_hull_meV_per_atom": 70, "band_gap_eV": 0.0, "band_gap_with_spin_orbit_eV": 0.0, "magnetic_order": "none"}, "notes_on_the_results": {"notes": ["When HSE06 is made self-consistent with spin–orbit coupling, there is still no gap.", "The remaining notes are on the crystal's structure and ground state.", "The crystal's structure is within 0.1 Å of space group R-3m."]}, "run_times": {"this_property": ["HSE06 single point with band energies (5 atoms, 144 k-points, bands at 8 k-points): 1.8 min on 16 vCPUs (AMD EPYC).", "HSE06 single point (5 atoms, 144 k-points): 57 s on 16 vCPUs (AMD EPYC).", "r²SCAN+SOC single point with band energies (5 atoms, 243 k-points, with a search for the band edges over many further k-points): 16 s on 16 vCPUs (AMD EPYC).", "HSE06+SOC single point with band energies (5 atoms, 144 k-points, bands at 4 k-points): 34 min on 16 vCPUs (AMD EPYC).", "r²SCAN single point, 2 runs (5 atoms): 4 s (72 k-points) and 26 s (720 k-points) on 4 vCPUs (AMD EPYC).", "r²SCAN single point with band energies (5 atoms, 400 k-points, bands at 484 k-points): 14 s on 16 vCPUs (AMD EPYC).", "Together these used 9.9 vCPU-hours."]}}